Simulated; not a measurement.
{"material": "amorphous Ti₆₃Ta₂₄La₁₃ oxide", "nominal_atomic_percent": {"La": 4.26, "O": 67.27, "Ta": 7.86, "Ti": 20.62}, "how_its_cells_were_made": "The learned potential PET-MAD-S 1.6 cooled 6 melts of about 99 atoms (starting temperature 2800 to 3900 K) at 62 to 85 K/ps, with its pressure corrected to DFT's, to 45% of their starting temperature, and then to 300 K in a few ps. VASP, in r²SCAN+rVV10 without spin, then relaxed each glass's atoms and volume at 0 K. Springs kept the hot anions from pairing. So fast a quench leaves more disorder than a real glass has, and the composition may really crystallise or unmix.", "cell": "Number 3 of 6. One cell's values scatter about the glass's.", "atoms_in_the_cell": {"La": 4, "O": 66, "Ta": 8, "Ti": 20}, "structure": {"method": "A learned potential's quench, last relaxed in r²SCAN+rVV10 by our DFT code.", "cubic_cell_side_angstrom": 10.666, "positions_angstrom": {"La": [[4.56, 10.03, 4.63], [6.18, 6.15, 8.01], [5.37, 0.64, 1.03], [9.91, 5.08, 9.66]], "O": [[6.46, 0.38, 3.15], [10.19, 1.73, 10.18], [8.77, 5.77, 7.61], [6.99, 9.28, 0.49], [2.65, 1.21, 4.52], [9.26, 10.14, 9.48], [4.21, 9.43, 2.34], [0.05, 7.07, 10.38], [1.44, 4.73, 0.33], [7.05, 6.29, 5.78], [3.03, 3.56, 8.83], [7.39, 5.55, 0.73], [8.37, 1.39, 5.01], [0.2, 5.96, 2.28], [7.71, 7.39, 9.65], [0.49, 8.1, 8.0], [8.65, 5.85, 3.62], [3.83, 6.35, 7.12], [8.61, 9.71, 3.9], [5.08, 5.0, 9.75], [4.21, 2.13, 2.58], [5.54, 2.89, 7.49], [7.91, 3.75, 6.12], [1.77, 7.09, 6.01], [5.7, 5.45, 2.88], [4.19, 0.41, 7.06], [8.45, 2.97, 3.01], [0.22, 8.41, 3.34], [1.9, 1.46, 1.51], [5.85, 8.73, 8.28], [0.99, 3.66, 2.91], [2.26, 7.34, 1.43], [8.52, 1.69, 7.55], [2.16, 9.6, 5.29], [3.65, 5.01, 1.2], [5.8, 2.58, 4.65], [8.37, 9.19, 7.39], [0.84, 9.56, 0.54], [0.94, 0.21, 7.85], [2.12, 4.47, 5.94], [3.12, 6.87, 9.68], [2.37, 2.07, 7.0], [2.28, 6.36, 3.68], [9.12, 7.9, 1.6], [5.01, 5.02, 5.11], [9.62, 7.42, 5.31], [9.99, 0.61, 2.29], [3.01, 8.94, 8.0], [10.04, 4.31, 5.08], [7.77, 1.41, 1.13], [4.13, 9.47, 10.44], [10.44, 9.86, 5.92], [1.43, 5.43, 8.44], [7.93, 3.19, 9.85], [6.79, 0.43, 9.32], [5.36, 7.17, 0.91], [9.49, 4.11, 1.14], [4.13, 1.08, 9.49], [0.24, 1.75, 5.37], [6.49, 0.33, 6.19], [3.24, 4.11, 3.62], [7.06, 7.67, 2.93], [5.99, 3.42, 1.5], [4.42, 7.48, 4.64], [6.6, 8.68, 5.22], [10.52, 3.41, 7.67]], "Ta": [[6.76, 2.25, 6.19], [0.4, 0.67, 0.81], [7.55, 9.25, 9.28], [9.87, 4.48, 3.03], [3.25, 5.81, 5.19], [2.22, 7.17, 7.97], [8.23, 0.92, 3.13], [4.41, 9.94, 8.59]], "Ti": [[2.5, 2.3, 3.14], [2.01, 5.25, 2.22], [8.81, 5.72, 5.85], [2.95, 5.05, 10.05], [8.45, 1.49, 9.36], [8.97, 7.86, 3.48], [5.56, 5.22, 0.83], [7.84, 9.82, 5.7], [9.65, 2.75, 6.16], [0.42, 7.8, 1.21], [1.65, 3.74, 7.47], [10.31, 9.64, 7.85], [7.33, 7.5, 1.04], [0.72, 8.39, 5.09], [7.82, 3.28, 1.08], [5.06, 3.76, 3.41], [6.02, 6.73, 4.29], [1.43, 0.53, 6.03], [3.83, 8.22, 1.09], [3.95, 2.09, 8.01]]}}, "density": {"method": "The volume that VASP's r²SCAN+rVV10 gave after the learned potential's quench.", "known_error": "It was 4% from the measured density (root mean square) in 45 oxide glasses and dense films.", "g_per_cm3": 5.5}, "thermal_conductivity": {"method": "Calculated by the harmonic theory of Allen and Feldman, in r²SCAN+rVV10 without spin, by our plane-wave PAW DFT code. That relaxed the cell's atoms again at its volume, to 0.003 eV/Å, and found its force constants by perturbation theory, at 500 eV and Γ. They were interpolated to 4×4×4 wavevectors, with the long-ranged forces of the Born charges. A mode's diffusivity sums its couplings to the others by the heat flux, and we gave that sum's delta function a Gaussian's standard deviation of 1.2 meV, which is four spacings of the lower half of the modes. The modes have Bose–Einstein statistics, and the structure is frozen at every temperature. Anharmonicity, the long free paths of sound waves, any electrons' heat and a film's interfaces are left out.", "known_error": "It usually reads low, and it failed its check on films. For about 55 bulk oxide glasses at room temperature, it gave a median 0.8 of the measured value, and 0.65 to 1.1 for eight in ten. About a quarter of those were measured as diffusivities, which we multiplied by our own heat capacities. For 19 oxide and nitride films the median was 0.8 too, but that range was 0.5 to 1.6, and it predicted the changes between one laboratory's films no better than assuming none. In–Zn and In–Ga–Zn oxides read 0.45 to 0.75, and no oxide of Hf or Zr could be checked. Other temperatures are nearly unchecked, and the cold values can be much lower still, as Si₃N₄'s was at 100 K.", "at_300_k_w_per_m_k": 0.877, "along_x_y_and_z_at_300_k_w_per_m_k": [0.887, 0.89, 0.854], "by_temperature_w_per_m_k": {"100 K": 0.412, "150 K": 0.588, "200 K": 0.717, "250 K": 0.81, "300 K": 0.877, "400 K": 0.962, "500 K": 1.01, "600 K": 1.04}}, "dielectric_response": {"method": "Perturbation theory in r²SCAN+rVV10 by our DFT code, on a shifted 2×2×2 mesh, with the ions' part from the harmonic modes at Γ. One soft mode can dominate that part in a cell.", "known_error": "These weren't themselves checked against measurements. In 356 oxide cells both constants were a median 2% above those of a method in VASP, whose static constant erred by about 25% against measured oxides. That one was 1.6 to 1.8 times too high for five of nine films with much La or Zr, and only 0.4 to 0.6 of the four highest measured constants, those of Nb₂O₅, SrTa₂O₆, LaLuO₃ and a bismuth borate.", "electronic_dielectric_constant": 4.93, "static_dielectric_constant": 23.4, "mean_born_charges_e": {"La": 4.71, "O": -2.54, "Ta": 6.17, "Ti": 4.96}}, "run_times": ["r²SCAN+rVV10 relaxation, perturbation theory with a field and Allen–Feldman sums in our DFT code (98 atoms): 535 s on 16 vCPUs (AMD EPYC)."]}